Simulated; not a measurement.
{"formula": "Sn4(C2O4)(PO4)2", "space_group": "P2_1/c", "property": "effective masses", "method": {"name": "r²SCAN without spin–orbit coupling or phonons, as the bare bands' conductivity masses, averaged over each edge's carriers at 300 K", "program": "The DFT code and BoltzTraP2 26.3.1"}, "notes": ["A carrier's mass is the harmonic mean over directions.", "The distance to the next band is the least at one k-point, among the states within 0.1 eV of the edge.", "Values are capped at 50 mₑ. A heavier mass is only rough, and the interpolation's noise can make it far too light.", "The remaining notes are on the crystal's structure and ground state.", "The gap in r²SCAN is typically 20 to 30% too narrow, by our tests."], "caution": "Some of these results are doubtful; see the notes after them.", "values": {"electron_mass_mₑ": 13, "electron_masses_by_direction_mₑ": {"along a": 4.7, "along b": "over 50", "normal to the ab plane": "over 50"}, "electron_density_of_states_mass_mₑ": 13, "effective_density_of_conduction_states_at_300_K_per_cm3": 1.1e+21, "conduction_bottom_at": "Γ", "distance_to_the_next_conduction_band_eV": 0.0, "hole_mass_mₑ": 2.0, "hole_masses_by_direction_mₑ": {"at 17° from [10−1]": 1.4, "along b": 2.2, "at 28° from the normal to the bc plane": 3.0}, "hole_density_of_states_mass_mₑ": 1.9, "effective_density_of_valence_states_at_300_K_per_cm3": 6.8e+19, "valence_top_at": "Γ", "distance_to_the_next_valence_band_eV": 0.0}, "structure": {"cell": {"a": 4.753, "b": 5.899, "c": 22.227, "beta": 96.16}, "sites": [["Sn", "4e", 0.2309, 0.128, 0.0682], ["Sn", "4e", 0.2512, 0.6589, 0.183], ["C", "4e", 0.4382, 0.5858, 0.0213], ["P", "4e", 0.2242, 0.7322, 0.8268], ["O", "4e", 0.0904, 0.1841, 0.6627], ["O", "4e", 0.2415, 0.5928, 0.2764], ["O", "4e", 0.2663, 0.5121, 0.0558], ["O", "4e", 0.348, 0.5018, 0.8109], ["O", "4e", 0.3648, 0.6692, 0.3867], ["O", "4e", 0.4828, 0.2132, 0.982]], "relaxed_in": "r²SCAN", "starting_structure": "a calculated one from the Materials Project"}, "ground_state": {"method": "r²SCAN", "program": "dft", "energy_above_hull_meV_per_atom": 112, "magnetic_order": "none"}, "notes_on_the_results": {"notes": ["Electrons, whose edge lies at Γ: 4.70 mₑ along a, 53 along b and over 2600 normal to the ab plane, with a harmonic mean of 12.9. Their density-of-states mass, with all bands and valleys, is 12.7 mₑ. Two bands meet at the edge."], "on_the_method": {"known_error": "We have no test on bands as narrow as its electrons', whose masses depend strongly on the functional, and whose real carriers often hop as small polarons, while in our tests the holes' masses of nine semiconductors were 13% off HSE06's."}}, "run_times": {"this_property": ["r²SCAN single point with band energies, 6 runs (40 atoms, 18 k-points): from 12 s (bands at 19 k-points) to 1.8 min (bands at 320 k-points) on 16 vCPUs (AMD EPYC), summing to 4.8 min.", "BoltzTraP2, band interpolation and Boltzmann transport (40 atoms, 5 bands, 328 irreducible k-points): 11 s on 4 vCPUs (Intel Xeon).", "Together these used 78 vCPU-minutes."]}}